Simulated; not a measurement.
{"formula": "HgZn2Se3", "space_group": "Cc", "property": "point defect", "of": {"defect": "interstitial Se"}, "method": {"name": "r²SCAN+rVV10 supercell at one k-point, searched from several starting structures in PBEsol, corrected for its size, and set against HSE06's band edges", "program": "VASP 6.6.1, with our DFT code for the band edges and the permittivity, and pydefect 0.10.1 for the correction", "known_error": "This sort of defect wasn't checked systematically, but donors' levels deeper than 0.1 eV were 0.4 eV from measured ones on average, and anion vacancies' 0.6 eV; formation energies were 0.5 eV off for Schottky and Frenkel pairs, nearly all in halides, and a like calculation of neutral oxygen vacancies was 0.8 eV off."}, "notes": ["Charges from +2 to −2 were calculated, in a supercell of 48 atoms whose images lie 10.8 Å apart. There, at one mean-value k-point, away from Γ, VASP relaxed 16 defect structures with PBEsol, and then, with r²SCAN+rVV10, the best at each charge that the defect held. A relaxation stops, often at its first step in the second functional, once it is predicted to gain under 4 meV more in the first or 8 meV in the second, and that gain is counted. One that runs out of steps may have up to 50 meV left. The size correction (after Kumagai and Oba) uses a static permittivity of 12.6 to 13.4 by axis.", "The remaining notes are on the crystal's structure and ground state.", "Without spin–orbit coupling, a narrow gap in r²SCAN+rVV10 of a compound of Sb, Te, Hg or Tl can be too wide as well as too narrow.", "With spin–orbit coupling a gap in r²SCAN+rVV10 is usually too narrow, so it needn't be nearer the real one than the gap without."], "caution": "Some of these results are doubtful; see the notes after them.", "structure": {"cell": {"a": 7.094, "b": 12.335, "c": 7.073, "beta": 109.09}, "sites": [["Hg", "4a", 0, 0.0873, 0], ["Zn", "4a", 0.0025, 0.417, 0.0037], ["Zn", "4a", 0.0034, 0.2545, 0.5056], ["Se", "4a", 0.1055, 0.4184, 0.3698], ["Se", "4a", 0.1379, 0.2629, 0.8726], ["Se", "4a", 0.1405, 0.0947, 0.3961]], "relaxed_in": "r²SCAN+rVV10", "starting_structure": "a calculated one from the Alexandria database"}, "values": {"host_band_gap_eV": 1.44, "stable_charges": [2, 1, 0], "transition_levels": [{"charges": "+2/+1", "above_valence_band_eV": 0.03, "below_conduction_band_eV": 1.41}, {"charges": "+1/0", "above_valence_band_eV": 0.38, "below_conduction_band_eV": 1.06}], "formation_energy_with_fermi_level_at_valence_band_top_eV": {"+2": 1.66, "+1": 1.7, "0": 2.08, "-1": 4.33}, "formation_energy_with_fermi_level_in_mid_gap_eV": 2.08, "growth_for_these_energies": {"favours_the_defect": "most", "chemical_potentials_from_elements_at_0_K_eV": {"Se": 0.0}, "in_equilibrium_with": ["the phases into which the crystal would decompose, in its place", "elemental Se"]}, "opposite_growth": {"chemical_potentials_from_elements_at_0_K_eV": {"Se": -0.51}, "in_equilibrium_with": ["the phases into which the crystal would decompose, in its place", "elemental Hg", "solid HgSe from the Materials Project"], "adds_to_formation_energy_eV": 0.51}, "unpaired_electrons": {"+2": 0, "+1": 1, "0": 0}, "capture_of_a_carrier": {"charge_before": 1, "captures": "electron", "zero_phonon_line_eV": 1.06, "relaxation_energy_eV": 0.26, "mean_phonon_energy_meV": 23, "huang_rhys_factor": 11.1, "classical_barrier_to_nonradiative_capture_eV": 0.63, "emission_peak_if_radiative_eV": 0.8, "emission_width_at_300_K_eV": 0.28}}, "ground_state": {"method": "r²SCAN+rVV10", "program": "our DFT code", "energy_above_hull_meV_per_atom": 15, "magnetic_order": "none"}, "notes_on_the_results": {"notes": ["Aligned by the mean electrostatic potential, HSE06's valence-band top lies 0.29 eV below r²SCAN+rVV10's, and its conduction-band bottom 0.28 eV above r²SCAN+rVV10's, whose gap is 0.87 eV with the supercell's settings. These values leave out spin–orbit coupling, which narrows the ground state's gap by 0.11 eV. Unless it is said below, a deep level stays put while those edges move, so its depth changes by that edge's shift.", "At a charge of 0, it has 1 Se at 2.35 Å, 2 Zn at 2.43 to 2.75 Å and 1 Hg at 2.64 Å, and one Se atom has moved 1.2 Å away from it. At a charge of +1, with one unpaired electron and 57% of the atoms' spin on two Se, it has 1 Se at 2.30 Å, 1 Zn at 2.50 Å and 1 Hg at 2.71 Å, and one Se atom has moved 1.3 Å away from it. At a charge of +2, it has 3 Se at 2.43 to 2.66 Å, 1 Zn at 2.88 Å and 1 Hg at 2.97 Å, and one Hg atom has moved 0.8 Å away from it.", "These energies put the crystal 15 meV per atom above its competing phases of other formulas, which is within the functional's error, so it is taken as level with them, which narrows the chemical potentials' range or fixes them.", "At a charge of +1 the defect can capture an electron from the conduction-band bottom, which frees 1.06 eV. The atoms then move, by 3.7 amu^½ Å in mass-weighted distance, and give 0.26 eV to phonons, so the emission peaks at 0.80 eV. Of that relaxation, 0.09 eV is the correction for the cell's size, mostly for the ions' polarisation beyond it. The motion and its forces are only those within the cell. By the forces that set off that motion, the phonons' mean energy is 23 meV, and so the Huang–Rhys factor is 11. That makes the band 0.18 eV wide at half its height in the cold, and 0.28 eV at 300 K. The two states' parabolas cross 0.63 eV up, which is the classical barrier to capture without light. Any error in HSE06's gap passes into these energies. Stiff modes rule the phonons' mean energy, so the Huang–Rhys factor is a lower bound. In our tests in GaN, this method's emission peaks were 0.15 to 0.9 eV too low.", "That near the valence-band top, and at so high a charge, (+2/+1) may not lie in the gap at all, given the error of the correction for the cell's size.", "With the Fermi level at the valence-band top, the formation energy is 6.08 eV at a charge of −2. By these runs that charge is never stable, and in a larger cell the defect may not keep it.", "The level (+2/+1) lies inside r²SCAN's own valence band, and would leave the gap if it moved with that edge to HSE06's. Each charge's spin was chosen at a k-point that splits degenerate levels, and in PBEsol unless another came close there, so a higher one may be the true one. Only its likeliest places were calculated, so a lower one may have been missed. Only the nearest neighbours are listed, so longer bonds may be left out."]}, "run_times": {"this_property": ["Our DFT code, r²SCAN single point, 2 runs (12 atoms): 14 s (36 k-points) and 34 s (135 k-points) on 4 vCPUs (AMD EPYC).", "Our DFT code, r²SCAN single point with band energies (12 atoms, 100 k-points, bands at 150 k-points): 22 s on 16 vCPUs (AMD EPYC).", "Our DFT code, r²SCAN single point with band energies, 2 runs (12 atoms): 22 s (4×4×4 k-mesh, bands at 4 k-points) and 26 s (100 k-points, bands at 5 k-points) on 4 vCPUs (AMD EPYC).", "Our DFT code, HSE06 single point (12 atoms, 4×4×4 k-mesh): 2.6 min on 16 vCPUs (AMD EPYC).", "Our DFT code, r²SCAN DFPT Γ-point phonons, permittivity and Born charges with their ground state (12 atoms, 100 k-points, further k-points of its own for the field's response): 3.1 min on 16 vCPUs (AMD EPYC).", "pydefect, finite-size charge corrections, 16 runs: 2 to 3 s each on 4 vCPUs, summing to 36 s.", "Its runs, timed or not, include those on the perfect crystal, and any on an element, but not those behind its hull of competing phases."]}}